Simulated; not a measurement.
{"formula": "Ta12Cr", "space_group": "R-3m", "property": "orbital make-up of the electronic states", "method": {"name": "r²SCAN, with Löwdin's projections of the states", "program": "our DFT code", "known_error": "In our tests on 61 crystals, our DFT code and VASP agreed within 0.05 eV on a centre and 1 point on a share nine times in ten, but another choice of orbitals often changes a share by 10 to 60% of itself, and typically moves a centre by 0.1 eV, or by 0.3 for an early metal's d and 0.7 for a metal's p."}, "notes": ["Our DFT code projects the states on free atoms' orbitals, made orthogonal by Löwdin's method, and our own script averages over energy, so counts and shares are approximate.", "A shell's centre is the mean energy of the middle 80% of its filled states, over all its element's atoms, and its marks are the means around their 10% and 90% points. Its count includes its share of the bonds, so a formally empty shell has one too.", "Energies are from the Fermi level, and states are counted down to −17 eV. A shell may have gaps between its marks, so its centre is a mean and needn't be a level. Weight in a distant band can pull a mark far out, and the centre too.", "Densities of states are of both spins, and are converged to about 5%, except beside narrow peaks and in dips. Those at the Fermi level are averaged over about 0.1 eV, so beside a steep edge they take in its tail.", "The rest of the states lies in shells that aren't named, such as most elements' outer s, or in no orbital, as between the atoms. Most metals' empty p shells aren't projected on, so their neighbours' counts and shares take in part of that weight.", "These states are calculated without spin–orbit coupling, which would split Ta 5d.", "The remaining notes are on the crystal's structure and ground state.", "r²SCAN puts the magnetic metals Cr, Fe and Co too low in energy beside many of their compounds, so one that has been made can seem unstable, most of all where that element is among its competing phases."], "structure": {"cell": {"a": 5.425, "c": 27.686}, "sites": [["Ta", "6c", 0, 0, 0.1674], ["Ta", "6c", 0, 0, 0.3521], ["Ta", "6c", 0, 0, 0.4542], ["Ta", "18h", 0.1665, 0.8335, 0.7405], ["Cr", "3a", 0, 0, 0]], "relaxed_in": "r²SCAN", "starting_structure": "a calculated one from the Open Quantum Materials Database"}, "values": {"filled_shells": {"Ta 5d": {"electrons_per_atom": 4.0, "centre_eV": -1.84, "lower_mark_eV": -4.0, "upper_mark_eV": -0.5}, "Cr 3d": {"electrons_per_atom": 5.2, "centre_eV": -1.5, "lower_mark_eV": -3.4, "upper_mark_eV": -0.5}}, "states_at_the_fermi_level_per_eV_per_atom": 0.6, "mean_states_per_eV_per_atom_in_ranges_from_the_fermi_level": {"−1.5 to 0 eV": 1.5, "−0.3 to 0 eV": 0.83, "0 to 0.3 eV": 0.62, "0 to 1.5 eV": 0.7}, "shares_at_the_fermi_level_percent": {"Ta 5d": 77, "Cr 3d": 8, "the rest": 15}, "states_at_the_fermi_level_per_eV_per_atom_of_its_element": {"Ta 5d": 0.5, "Cr 3d": 0.66}}, "ground_state": {"method": "r²SCAN", "program": "our DFT code", "energy_above_hull_meV_per_atom": 100, "magnetic_order": "none"}, "notes_on_the_results": {"notes": ["Within 1.5 eV of the Fermi level the density of states, per eV and atom and averaged over about 0.1 eV, is highest (2.18) at −1.10 eV. It stays above half of that from −1.73 to −0.53 eV, which reaches beyond those 1.5 eV. Within 1.5 eV of the Fermi level it is lowest (0.49) at +0.95 eV."]}, "run_times": {"this_property": ["Our DFT code, r²SCAN single point with density of states (13 atoms, 8×8×8 k-mesh, 14×14×14 k-mesh for the density of states): 1.8 min on 16 vCPUs (Intel Xeon)."]}}